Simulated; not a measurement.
{"formula": "Cs3Pu2ZrSe6", "space_group": "C2/m", "property": "electric field gradients and quadrupole couplings", "method": {"name": "r²SCAN+rVV10", "program": "dft", "known_error": "In our tests on 74 crystals, none a known magnet or with a U, 83 quadrupole couplings lay typically 10% from the measured ones, but small ones can be far off, and in four salts with nearly degenerate d orbitals Fe's Mössbauer splittings were mostly 1.6 to 3 times too large."}, "notes": ["The gradients are for atoms at rest. Vzz is the tensor's principal value of largest size. A coupling is the size of eQVzz/h, for the isotope's tabulated quadrupole moment Q (Stone, IAEA, INDC(NDS)-0833, 2021). A site's number counts its element's sites in the structure's order.", "Spin–orbit coupling is left out, which can move the gradients at and beside Pu. In our tests it moved some heavy elements' by next to nothing, and Bi's in Bi₂Se₃ by over half.", "The gradients are those of the magnetic state, whose order, uneven filling of the orbitals or slight distortion can give a site a gradient or an asymmetry that the structure's symmetry forbids. Where it makes a site's atoms differ, the largest is given. An NQR line leaves out the hyperfine field of that order, which would split it.", "The remaining notes are on the crystal's structure and ground state.", "A partly filled 5f shell has several states in r²SCAN, and a calculation can end in one that is up to 0.1 eV per atom above the lowest, with another gap and another ranking of the magnetic orders. In our tests, r²SCAN's volumes for metals with moments on plutonium ran from 6% too small to 10% too large.", "The ground state's moments on plutonium are the spins alone, without the orbital moments that spin–orbit coupling brings. The real moments on plutonium, and their order, may be quite different, and in many such metals they vanish.", "DFT can miss strong correlation in the 5f bands of plutonium, so the real states at the Fermi level may be quite different.", "r²SCAN+rVV10 can give a metal moments that are too large, or that the real one lacks, and can choose the wrong order."], "caution": "Some of these results are doubtful; see the notes after them.", "structure": {"cell": {"a": 7.267, "b": 12.726, "c": 8.646, "beta": 106.55}, "sites": [["Cs", "2a", 0, 0, 0], ["Cs", "4g", 0, 0.3283, 0], ["Pu", "4h", 0, 0.1659, 0.5], ["Zr", "2d", 0, 0.5, 0.5], ["Se", "4i", 0.2483, 0, 0.6887], ["Se", "8j", 0.2179, 0.3441, 0.6857]], "relaxed_in": "r²SCAN+rVV10", "starting_structure": "a calculated one from the Alexandria database"}, "values": {"sites": {"Cs1": {"Vzz_1e21_V_per_m2": -15.2, "asymmetry": 0.02, "Vzz_axis": "at 39° to its shortest bond (to Se)", "isotope": "133Cs", "quadrupole_coupling_size_MHz": 1.26, "highest_NQR_line_MHz": 0.27}, "Cs2": {"Vzz_1e21_V_per_m2": -14.7, "asymmetry": 0.04, "Vzz_axis": "at 38° to its shortest bond (to Se)", "isotope": "133Cs", "quadrupole_coupling_size_MHz": 1.22, "highest_NQR_line_MHz": 0.262}, "Pu": {"Vzz_1e21_V_per_m2": null}, "Zr": {"Vzz_1e21_V_per_m2": 0.84, "asymmetry": 0.7, "isotope": "91Zr", "quadrupole_coupling_size_MHz": 3.58, "highest_NQR_line_MHz": 0.994}, "Se1": {"Vzz_1e21_V_per_m2": 4.97, "asymmetry": 0.32}, "Se2": {"Vzz_1e21_V_per_m2": 4.03, "asymmetry": 0.1}}}, "ground_state": {"method": "r²SCAN+rVV10", "program": "dft", "energy_above_hull_meV_per_atom": 28, "magnetic_order": "ferromagnetic", "kind_of_order_is_decided_in_this_method": false}, "notes_on_the_results": {"notes": ["In 10²¹ V/m², Vzz comes out as +13.5 (asymmetry 0.30) at Pu. That isn't given as a value, since the f shell may be partly filled, and this calculation can't be relied on for which of its orbitals are filled.", "At Zr, Se1 and Se2, a coarser mesh of k-points may change the gradient by up to a quarter, or by 0.04 × 10²¹ V/m² where it is small.", "The remaining notes are on the crystal's structure and ground state.", "The magnetic order is undecided, since the lowest states are too close to rank with confidence."]}, "run_times": {"this_property": ["r²SCAN+rVV10 single point with electric field gradients, 2 runs (12 atoms, spin-polarised): 2.1 min (567 k-points) and 3.0 min (240 k-points) on 16 vCPUs."]}}